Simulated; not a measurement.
{"material": "amorphous Mg₀.₆Ti₀.₄O₁.₄ on 4H-SiC", "family": "amorphous insulators on GaN and silicon carbide", "design": {"channel": "4H-SiC", "host": "Mg", "guest": "Ti", "share": 0.4, "nitrogen": 0}, "what": "one cell of amorphous Mg₀.₆Ti₀.₄O₁.₄", "formula": "Mg30Ti20O70", "method": "Quenched from the melt with the learned potential PET-MAD, which also gave the vibrations, and relaxed with its cell in r²SCAN (our DFT code). The gap with vibrations is from one snapshot, so its difference from the gap at rest is noisy. A gap is at Γ. It passes over one filled level for every 20 anions, and up to as many empty ones that are spread over fewer than ten atoms. The optical permittivity is from r²SCAN in VASP.", "check_against_measurements": {"summary": "Barriers for holes were compared with 18 photoemission values from three groups, mostly of simple oxides on GaN. A change of insulator within one group's values was 0.63 eV off, against 1.03 eV for predicting no change, but among the metal oxides alone it was hardly better than predicting no change. Barriers for electrons failed the same check (1.6 eV off, no better than no change), and oxynitrides, the interface's own dipole and the other properties are unchecked.", "properties": {"barrier for holes": {"bar": "missed, with an error in a change of 0.63 eV, where 0.5 was allowed and predicting no change gives 1.03", "least_change_taken_as_resolved": "0.65 eV"}}, "failed": {"barrier for electrons": "an error in a change of 1.63 eV, against a bar of 0.50 and 1.60 for predicting no change"}}, "known_limit": "Against 12 measured cases on GaN and SiC, ten of this method's conduction edges were within about 0.8 eV, as often high as low. MgO's was about 3 eV too low, and that of an oxide of Al and Ti 1.5 eV too high. So a change in the barrier for electrons between insulators was no better than predicting none.", "caveats": ["By our own rule, a cell is partly crystallised if its cations' strongest Bragg peak is over half a perfect crystal's. Glassy ones have 0.15 to 0.4 of it, and some lie between.", "The hybrid's gaps of these glasses can miss those of real films by about 2 eV either way. Silica's is 9.9 eV against a measured 8.9 (Afanas'ev and Stesmans, 2000), and MgO's barriers on GaN are 2.3 eV for holes and 0.1 for electrons, against a measured 1.2 and 2.8 (Supardan and colleagues, 2019)."], "quench_ps": 13.8, "partly_crystallised": false, "density_g_cm3": 3.337, "optical_permittivity_zz": 3.737, "gap_ev": {"r2scan": 3.676, "hse06": 4.923, "dielectric_dependent_pbe0": 5.871, "dielectric_dependent_pbe0_with_vibrations": 5.652}, "cations": {"Mg": {"anions_around": 5.0, "median_bond_angstrom": 2.049}, "Ti": {"anions_around": 5.3, "median_bond_angstrom": 1.911}}, "largest_force_left_ev_angstrom": 0.056, "structure_from_learned_potential": {"lattice_angstrom": [[11.148, 0.0, 0.0], [0.0, 11.148, 0.0], [0.0, 0.0, 11.148]], "sites_fractional": [["O", 0.7441, 0.7188, 0.2332], ["O", 0.5644, 0.0457, 0.9716], ["O", 0.0354, 0.2321, 0.9796], ["O", 0.991, 0.5819, 0.8444], ["O", 0.969, 0.2267, 0.2156], ["O", 0.7748, 0.1417, 0.9154], ["O", 0.2976, 0.1223, 0.9363], ["Ti", 0.8187, 0.6491, 0.3563], ["Ti", 0.4635, 0.8262, 0.6221], ["Ti", 0.5328, 0.4829, 0.9015], ["O", 0.8325, 0.3658, 0.0242], ["O", 0.6915, 0.7955, 0.9986], ["O", 0.1815, 0.0309, 0.5948], ["O", 0.9029, 0.1357, 0.6575], ["Mg", 0.0119, 0.0283, 0.5607], ["O", 0.6155, 0.0969, 0.6745], ["Mg", 0.4082, 0.9886, 0.9222], ["Mg", 0.1881, 0.8209, 0.065], ["Ti", 0.9101, 0.5556, 0.6963], ["Ti", 0.9776, 0.8917, 0.8067], ["O", 0.7995, 0.2658, 0.4577], ["Ti", 0.1416, 0.7117, 0.2992], ["Ti", 0.4947, 0.4119, 0.2068], ["Mg", 0.2273, 0.9118, 0.7092], ["Ti", 0.7222, 0.4086, 0.4208], ["Ti", 0.3254, 0.4165, 0.7364], ["Mg", 0.7151, 0.9552, 0.9458], ["O", 0.8674, 0.6104, 0.0722], ["O", 0.61, 0.5077, 0.1242], ["Mg", 0.9948, 0.7617, 0.512], ["Mg", 0.7729, 0.835, 0.6185], ["Mg", 0.573, 0.1605, 0.2674], ["O", 0.4812, 0.6839, 0.5301], ["O", 0.11, 0.7932, 0.7619], ["Ti", 0.7816, 0.4887, 0.1164], ["Ti", 0.0872, 0.3292, 0.1404], ["Mg", 0.2903, 0.555, 0.0274], ["O", 0.4962, 0.2485, 0.119], ["O", 0.2317, 0.6365, 0.1833], ["O", 0.1181, 0.3832, 0.2972], ["Ti", 0.7664, 0.1117, 0.7472], ["O", 0.6637, 0.0501, 0.378], ["Mg", 0.0306, 0.6315, 0.0199], ["O", 0.1663, 0.4406, 0.767], ["O", 0.7185, 0.1681, 0.1506], ["Mg", 0.5534, 0.2811, 0.6827], ["O", 0.281, 0.8421, 0.2953], ["O", 0.2971, 0.8032, 0.5781], ["O", 0.3054, 0.6153, 0.7317], ["Ti", 0.4056, 0.8925, 0.2081], ["Mg", 0.3108, 0.1709, 0.2569], ["O", 0.1938, 0.677, 0.9422], ["Mg", 0.2451, 0.9243, 0.458], ["Mg", 0.3097, 0.1498, 0.5713], ["O", 0.734, 0.2807, 0.7055], ["O", 0.6146, 0.8894, 0.5577], ["O", 0.7847, 0.6636, 0.6916], ["O", 0.3602, 0.4202, 0.9062], ["Mg", 0.0404, 0.3925, 0.8824], ["O", 0.4334, 0.0477, 0.2493], ["O", 0.4808, 0.209, 0.5074], ["Mg", 0.3133, 0.6268, 0.5473], ["Mg", 0.3497, 0.2808, 0.0114], ["O", 0.0371, 0.3086, 0.5177], ["O", 0.862, 0.467, 0.5468], ["O", 0.7853, 0.9432, 0.781], ["O", 0.0801, 0.0121, 0.8525], ["Mg", 0.8758, 0.1981, 0.0589], ["Mg", 0.8529, 0.793, 0.1021], ["O", 0.9868, 0.6334, 0.3692], ["O", 0.6011, 0.4126, 0.5427], ["O", 0.6917, 0.5305, 0.8892], ["O", 0.6878, 0.5868, 0.4393], ["O", 0.207, 0.1519, 0.3941], ["Ti", 0.6191, 0.1891, 0.0178], ["O", 0.2159, 0.2302, 0.1221], ["O", 0.6077, 0.3317, 0.3233], ["Mg", 0.0569, 0.4926, 0.4592], ["O", 0.5073, 0.4738, 0.7417], ["Ti", 0.8813, 0.3026, 0.6029], ["O", 0.5549, 0.7338, 0.7421], ["O", 0.4662, 0.6245, 0.9737], ["Ti", 0.0636, 0.2228, 0.3778], ["O", 0.356, 0.4352, 0.1319], ["O", 0.365, 0.262, 0.708], ["O", 0.1261, 0.9929, 0.1049], ["Ti", 0.1435, 0.1, 0.9848], ["O", 0.3758, 0.3175, 0.3213], ["Mg", 0.602, 0.5863, 0.6235], ["O", 0.088, 0.8542, 0.3973], ["O", 0.9148, 0.3905, 0.7552], ["Mg", 0.8243, 0.1177, 0.3006], ["O", 0.3617, 0.8714, 0.0501], ["Mg", 0.7216, 0.8836, 0.3173], ["O", 0.4162, 0.9888, 0.5304], ["O", 0.3468, 0.4421, 0.5528], ["O", 0.2032, 0.5964, 0.4139], ["O", 0.8125, 0.4723, 0.282], ["O", 0.5324, 0.7936, 0.2468], ["O", 0.043, 0.6117, 0.6167], ["O", 0.5904, 0.3139, 0.9089], ["Mg", 0.5881, 0.6975, 0.0985], ["Mg", 0.0184, 0.9416, 0.2522], ["Mg", 0.7008, 0.7036, 0.8492], ["Mg", 0.2747, 0.4884, 0.2899], ["O", 0.8197, 0.7903, 0.4464], ["Mg", 0.4044, 0.7243, 0.8449], ["O", 0.8465, 0.9521, 0.2079], ["O", 0.9454, 0.8817, 0.6324], ["Ti", 0.4571, 0.3696, 0.4561], ["O", 0.4576, 0.5187, 0.334], ["O", 0.9336, 0.8191, 0.9393], ["Ti", 0.148, 0.6329, 0.7816], ["Ti", 0.568, 0.0482, 0.5205], ["Mg", 0.7638, 0.3684, 0.8587], ["O", 0.0986, 0.4601, 0.0426], ["O", 0.3852, 0.889, 0.7808], ["Mg", 0.5417, 0.6656, 0.3704], ["O", 0.0431, 0.769, 0.1636], ["O", 0.9735, 0.0837, 0.396]]}, "structure_after_r2scan": {"lattice_angstrom": [[11.4, 0.018, 0.222], [0.018, 11.136, -0.404], [0.222, -0.404, 11.018]], "sites_fractional": [["O", 0.7258, 0.7256, 0.2704], ["O", 0.5763, 0.0375, 0.9553], ["O", 0.0418, 0.2247, 0.9807], ["O", 0.9978, 0.5808, 0.8626], ["O", 0.9685, 0.2237, 0.2153], ["O", 0.7751, 0.1648, 0.8937], ["O", 0.3107, 0.1147, 0.9356], ["Ti", 0.8152, 0.6511, 0.3744], ["Ti", 0.4464, 0.8381, 0.5995], ["Ti", 0.5341, 0.4743, 0.8966], ["O", 0.8332, 0.3705, 0.0259], ["O", 0.6869, 0.7899, 0.0027], ["O", 0.1827, 0.0358, 0.5962], ["O", 0.8886, 0.137, 0.6388], ["Mg", 0.0168, 0.0322, 0.5632], ["O", 0.6023, 0.1089, 0.6512], ["Mg", 0.4191, 0.9812, 0.921], ["Mg", 0.1972, 0.8186, 0.084], ["Ti", 0.9198, 0.557, 0.7101], ["Ti", 0.9972, 0.8938, 0.8184], ["O", 0.8035, 0.2713, 0.4405], ["Ti", 0.13, 0.7068, 0.3089], ["Ti", 0.5038, 0.4122, 0.2028], ["Mg", 0.2244, 0.9221, 0.7161], ["Ti", 0.7192, 0.4039, 0.4149], ["Ti", 0.3254, 0.417, 0.7353], ["Mg", 0.7259, 0.9405, 0.9302], ["O", 0.8648, 0.6242, 0.0837], ["O", 0.6141, 0.5146, 0.1237], ["Mg", 0.9892, 0.7609, 0.5389], ["Mg", 0.7237, 0.813, 0.6352], ["Mg", 0.5808, 0.1539, 0.2562], ["O", 0.4689, 0.6832, 0.5264], ["O", 0.1221, 0.7882, 0.785], ["Ti", 0.7815, 0.4986, 0.1208], ["Ti", 0.0853, 0.3228, 0.1433], ["Mg", 0.3059, 0.5603, 0.0293], ["O", 0.5023, 0.2416, 0.1148], ["O", 0.2259, 0.6274, 0.1884], ["O", 0.1183, 0.3818, 0.3026], ["Ti", 0.7538, 0.1114, 0.7279], ["O", 0.6672, 0.0599, 0.3738], ["Mg", 0.0368, 0.6201, 0.049], ["O", 0.1691, 0.4403, 0.7748], ["O", 0.7244, 0.1547, 0.1335], ["Mg", 0.552, 0.2864, 0.6708], ["O", 0.2612, 0.8565, 0.2775], ["O", 0.287, 0.807, 0.5729], ["O", 0.3081, 0.6153, 0.7349], ["Ti", 0.4018, 0.8891, 0.2048], ["Mg", 0.3169, 0.1697, 0.2511], ["O", 0.1924, 0.668, 0.9605], ["Mg", 0.2375, 0.9228, 0.4557], ["Mg", 0.3043, 0.1518, 0.5581], ["O", 0.7269, 0.2891, 0.6931], ["O", 0.6028, 0.8846, 0.521], ["O", 0.8253, 0.6868, 0.7212], ["O", 0.3601, 0.4174, 0.9033], ["Mg", 0.0396, 0.387, 0.8856], ["O", 0.4404, 0.0451, 0.2448], ["O", 0.4708, 0.2029, 0.4787], ["Mg", 0.3038, 0.6265, 0.5498], ["Mg", 0.3603, 0.2797, 0.0078], ["O", 0.0321, 0.3128, 0.5193], ["O", 0.8558, 0.4714, 0.5618], ["O", 0.7428, 0.9536, 0.753], ["O", 0.1058, 0.0125, 0.8474], ["Mg", 0.8775, 0.2005, 0.0491], ["Mg", 0.8377, 0.8067, 0.1074], ["O", 0.9826, 0.6295, 0.3753], ["O", 0.5926, 0.4053, 0.5339], ["O", 0.6901, 0.5197, 0.8808], ["O", 0.6882, 0.5887, 0.46], ["O", 0.2116, 0.1585, 0.3925], ["Ti", 0.6258, 0.1824, 0.0059], ["O", 0.2213, 0.2319, 0.1205], ["O", 0.6122, 0.329, 0.3096], ["Mg", 0.0575, 0.4925, 0.4603], ["O", 0.5033, 0.4712, 0.7375], ["Ti", 0.8719, 0.3095, 0.6044], ["O", 0.5853, 0.726, 0.7274], ["O", 0.4694, 0.6251, 0.9641], ["Ti", 0.0678, 0.2233, 0.3786], ["O", 0.3734, 0.4411, 0.125], ["O", 0.3671, 0.2635, 0.6941], ["O", 0.1318, 0.9917, 0.1029], ["Ti", 0.1573, 0.0985, 0.9901], ["O", 0.3729, 0.3256, 0.3093], ["Mg", 0.5784, 0.5771, 0.6121], ["O", 0.0817, 0.8482, 0.4153], ["O", 0.9179, 0.3848, 0.7601], ["Mg", 0.8323, 0.1202, 0.3018], ["O", 0.3677, 0.8662, 0.0435], ["Mg", 0.7373, 0.8914, 0.3619], ["O", 0.4062, 0.9845, 0.5164], ["O", 0.3429, 0.4437, 0.5504], ["O", 0.1989, 0.5973, 0.4165], ["O", 0.8082, 0.479, 0.2839], ["O", 0.5024, 0.7731, 0.2402], ["O", 0.0489, 0.6068, 0.6253], ["O", 0.5836, 0.3098, 0.9058], ["Mg", 0.5772, 0.6947, 0.0923], ["Mg", 0.0202, 0.9375, 0.2626], ["Mg", 0.7033, 0.6876, 0.8516], ["Mg", 0.276, 0.4864, 0.2862], ["O", 0.8258, 0.7897, 0.4798], ["Mg", 0.4295, 0.7173, 0.8242], ["O", 0.8509, 0.9434, 0.2358], ["O", 0.9667, 0.899, 0.6603], ["Ti", 0.4513, 0.3683, 0.4474], ["O", 0.4692, 0.5167, 0.3393], ["O", 0.895, 0.8927, 0.9493], ["Ti", 0.153, 0.626, 0.8021], ["Ti", 0.557, 0.0524, 0.5022], ["Mg", 0.7651, 0.3573, 0.859], ["O", 0.0873, 0.4514, 0.0537], ["O", 0.3944, 0.8825, 0.7674], ["Mg", 0.5561, 0.6704, 0.3671], ["O", 0.0459, 0.7683, 0.1716], ["O", 0.9846, 0.0824, 0.3941]]}, "run_times": ["r²SCAN and HSE06 on the channel's crystal in our DFT code (8 atoms): 8 s on 16 vCPUs (Intel Xeon).", "melt, quench and vibrations of the glass with PET-MAD, 6 runs (120 atoms): 4,976 to 8,808 s each on 4 vCPUs (AMD EPYC).", "r²SCAN relaxation of the glass in our DFT code, 6 runs (120 atoms): 245 to 860 s each on 16 vCPUs (AMD EPYC, Intel Xeon).", "levels of the glass in our DFT code, once with HSE06 and twice with dielectric-dependent PBE0, 6 runs (120 atoms): 356 to 1,437 s each on 16 vCPUs (AMD EPYC, Intel Xeon).", "melt and quench of the insulator on the channel with PET-MAD, 10 runs (288 atoms): 766 to 1,817 s each on 16 vCPUs (AMD EPYC, Intel Xeon).", "r²SCAN relaxation of the stack in our DFT code, 10 runs (384 atoms): 194 to 613 s each on 16 vCPUs (AMD EPYC, Intel Xeon)."]}